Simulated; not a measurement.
{"formula": "Tl2TmInBr6", "space_group": "R3", "property": "effective masses", "method": {"name": "r²SCAN+rVV10 without spin–orbit coupling or phonons, as the bare bands' conductivity masses, averaged over each edge's carriers at 300 K", "program": "Our DFT code and BoltzTraP2 26.3.1", "known_error": "Without spin–orbit coupling, masses in compounds of Tl, Pb, Bi, Po or At can be far off, and in our tests on two lead chalcogenides were about four times the measured ones or more."}, "notes": ["A carrier's mass is the harmonic mean over directions.", "The distance to the next band is the least at one k-point, among the states within 0.1 eV of the edge.", "Spin–orbit coupling on its heavy atoms can change the masses markedly.", "Real 4f levels, which are left out, can lie within the gap, and then take the place of a band edge.", "Coordinates of k are in the reciprocal axes of the conventional cell.", "The remaining notes are on the crystal's structure and ground state.", "Tm is calculated as trivalent, with its 4f electrons held in the core, so their moment and levels are left out. Its PAW file is pslibrary's, regenerated with an added f projector that was set by agreement with VASP.", "Tm's empty 4f level may really lie below the conduction band, and narrow the gap.", "The gap in r²SCAN+rVV10 is usually too narrow, unless a real 4f level lies inside it.", "With spin–orbit coupling a gap in r²SCAN+rVV10 is usually too narrow, so it needn't be nearer the real one than the gap without.", "The ground state's values with spin–orbit coupling are our DFT code's without it, plus the changes that VASP finds in r²SCAN, since our DFT code can't add it with our PAW files that hold 4f electrons in the core."], "caution": "The crystal's structure or ground state is in some doubt; see the notes after the results.", "structure": {"cell": {"a": 8.247, "c": 17.714}, "sites": [["Tl", "3a", 0, 0, 0], ["Tl", "3a", 0, 0, 0.4747], ["Tm", "3a", 0, 0, 0.7145], ["In", "3a", 0, 0, 0.231], ["Br", "9b", 0.028, 0.4146, 0.4624], ["Br", "9b", 0.0775, 0.6819, 0.2857]], "relaxed_in": "r²SCAN+rVV10", "starting_structure": "a calculated one from the Alexandria database"}, "values": {"electron_mass_mₑ": 1.5, "electron_masses_by_direction_mₑ": {"in the ab plane": 3.6, "along c": 0.7}, "electron_density_of_states_mass_mₑ": 4.1, "effective_density_of_conduction_states_at_300_K_per_cm3": 2.1e+20, "conduction_bottom_at": "near k = (0.19, −0.08, 1.48)", "distance_to_the_next_conduction_band_eV": 0.61, "hole_mass_mₑ": 1.6, "hole_masses_by_direction_mₑ": {"in the ab plane": 1.1, "along c": 6.1}, "hole_density_of_states_mass_mₑ": 2.3, "effective_density_of_valence_states_at_300_K_per_cm3": 8.5e+19, "valence_top_at": "zone-boundary point k = (0, 0, 1.5)", "distance_to_the_next_valence_band_eV": 0.93}, "ground_state": {"method": "r²SCAN+rVV10", "program": "our DFT code", "energy_above_hull_meV_per_atom": 34, "magnetic_order_without_4f_moments": "none"}, "notes_on_the_results": {"notes": ["The conduction band comes within 0.02 eV of its bottom at the zone-boundary point k = (0, 0, 1.5) too.", "The remaining notes are on the crystal's structure and ground state.", "The crystal's relaxation moved far from the starting structure.", "The ground state's band edges weren't searched for again with spin–orbit coupling, so its gap with that may be too wide."]}, "run_times": {"this_property": ["Our DFT code, r²SCAN+rVV10 single point with band energies, 2 runs (10 atoms, 3×3×3 k-mesh): 13 s (bands at 1 k-point) and 25 s (bands at 30 k-points) on 4 vCPUs (Intel Xeon).", "Our DFT code, r²SCAN+rVV10 single point with band energies, 4 runs (10 atoms, 3×3×3 k-mesh): from 15 s (bands at 228 k-points) to 37 s (bands at 320 k-points) on 16 vCPUs (Intel Xeon), summing to 1.7 min.", "BoltzTraP2, band interpolation and Boltzmann transport (10 atoms, 2 bands, 480 irreducible k-points): 3 s on 4 vCPUs (AMD EPYC).", "Together these used 29 vCPU-minutes."]}}